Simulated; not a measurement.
{"formula": "CaAu2Ga4", "space_group": "Pnma", "property": "plasma frequency and Fermi velocity", "method": {"name": "r²SCAN", "program": "The DFT code and BoltzTraP2 26.3.1", "known_error": "In our tests on 28 metals, its plasma frequencies missed the measured ones by 13% in the median and were mostly too high, most of all in the magnets Fe and FeSn, at 1.7 and 2.6 times the measured."}, "notes": ["BoltzTraP2 interpolated the bands from 1296 irreducible k-points. The sums over the Fermi surface are at 300 K, without spin–orbit coupling. The plasma frequency is Drude's, unscreened. All electrons are taken to have one mean free path λ, which isn't calculated. Correlations that make electrons heavier are left out."], "values": {"plasma_frequency_eV": 4.19, "rms_fermi_velocity_1e5_m_per_s": 6.24, "resistivity_times_mean_free_path_1e-16_ohm_m2": 18.7, "lowest_plasma_frequency_eV": 2.89, "highest_plasma_frequency_eV": 5.5, "resistivity_times_mean_free_path_along_best_axis_1e-16_ohm_m2": 11.3, "resistivity_times_mean_free_path_along_worst_axis_1e-16_ohm_m2": 35.5}, "structure": {"cell": {"a": 17.031, "b": 4.378, "c": 7.03}, "sites": [["Ca", "4c", 0.1437, 0.25, 0.0316], ["Au", "4c", 0.2128, 0.25, 0.5413], ["Au", "4c", 0.4658, 0.25, 0.7448], ["Ga", "4c", 0.0604, 0.25, 0.4615], ["Ga", "4c", 0.3142, 0.25, 0.2403], ["Ga", "4c", 0.3145, 0.25, 0.8383], ["Ga", "4c", 0.4611, 0.25, 0.3642]], "relaxed_in": "r²SCAN", "starting_structure": "a calculated one from the Alexandria database"}, "ground_state": {"method": "r²SCAN", "program": "dft", "energy_above_hull_meV_per_atom": 12, "magnetic_order": "none"}, "notes_on_the_results": {"notes": ["The plasma frequency is 5.50 eV along b, 3.75 along c and 2.89 along a, with a root mean square of 4.19. On their own k-mesh, these sums have 0.32 states per eV and atom at the Fermi level.", "The resistivity times λ is 11.3 × 10⁻¹⁶ Ω m² along b, 22.7 along c and 35.5 along a, with a harmonic mean of 18.7."]}, "run_times": {"this_property": ["r²SCAN single point with band energies, 10 runs (28 atoms, 100 k-points): from 45 s (bands at 36 k-points) to 4.5 min (bands at 320 k-points) on 16 vCPUs, summing to 28 min.", "BoltzTraP2, band interpolation and Boltzmann transport, 5 runs (28 atoms, 12 bands): from 3 s (36 irreducible k-points) to 10 s (1,296 irreducible k-points) on 4 vCPUs (AMD EPYC), summing to 24 s.", "Together these used 7.6 vCPU-hours."]}}